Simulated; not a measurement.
{"formula": "Ra2PoF2", "space_group": "I4/mmm", "property": "electric field gradients and quadrupole couplings", "method": {"name": "r²SCAN+rVV10", "program": "dft", "known_error": "In our tests on 74 crystals, 83 quadrupole couplings of various elements lay typically 10% from the measured ones, and within 25% four times in five, though small ones can be far off."}, "notes": ["The gradients are for atoms at rest. Vzz is the tensor's principal value of largest size.", "Spin–orbit coupling is left out, which can move the gradients at and beside Po. In our tests it moved some heavy elements' by next to nothing, and Bi's in Bi₂Se₃ by over half.", "We haven't compared a gradient at Ra and Po with measurement, so the known error doesn't cover it.", "The remaining notes are on the crystal's structure and ground state.", "Nearly all the compounds of Po and Ra from which the hull is built are copies of like elements' compounds, so a missing competing phase is likelier than usual.", "Without spin–orbit coupling, the gap in r²SCAN+rVV10 of a compound of Pb, Bi or Po can be far wider than the real one, as it is in PbTe and Bi₂Te₃.", "With spin–orbit coupling a gap in r²SCAN+rVV10 is usually too narrow, so it needn't be nearer the real one than the gap without."], "values": {"sites": {"Ra": {"Vzz_1e21_V_per_m2": 12.6, "asymmetry": 0.0}, "Po": {"Vzz_1e21_V_per_m2": 8.94, "asymmetry": 0.0}, "F": {"Vzz_1e21_V_per_m2": 0.014, "asymmetry": 0.0, "Vzz_axis": "along c"}}}, "structure": {"cell": {"a": 4.546, "c": 14.313}, "sites": [["Ra", "4e", 0, 0, 0.3552], ["Po", "2a", 0, 0, 0], ["F", "4d", 0, 0.5, 0.25]], "relaxed_in": "r²SCAN+rVV10", "starting_structure": "a guess, made by putting other elements into another crystal's structure, with its cell estimated from like compounds, by learned potentials and a fit to DFT's volumes"}, "ground_state": {"method": "r²SCAN+rVV10", "program": "dft", "energy_above_hull_meV_per_atom": 0, "magnetic_order": "none"}, "notes_on_the_results": {"notes": ["By Löwdin's projections, F's p orbital along the axis of Vzz holds 1.88 electrons, and the two across it 1.88 each on average. These counts move charge from anions to cations, so they compare only between sites with like neighbours, and to about 0.03 electron. In our tests an imbalance of under 0.2 electron followed the gradient poorly."]}, "run_times": {"this_property": ["r²SCAN+rVV10 single point with electric field gradients (5 atoms, 243 k-points): 24 s on 4 vCPUs (Intel Xeon).", "r²SCAN+rVV10 single point (5 atoms, 243 k-points): 27 s on 4 vCPUs (Intel Xeon).", "Together these used 3.4 vCPU-minutes."]}}